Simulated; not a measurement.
{"formula": "Y2AgAl", "space_group": "Fm-3m", "property": "plasma frequency and Fermi velocity", "method": {"name": "r²SCAN", "program": "The DFT code and BoltzTraP2 26.3.1", "known_error": "In our tests on 28 metals, its plasma frequencies missed the measured ones by 13% in the median and were mostly too high, most of all in the magnets Fe and FeSn, at 1.7 and 2.6 times the measured."}, "notes": ["BoltzTraP2 interpolated the bands from 455 irreducible k-points. The sums over the Fermi surface are at 300 K, without spin–orbit coupling. The plasma frequency is Drude's, unscreened. All electrons are taken to have one mean free path λ, which isn't calculated. Correlations that make electrons heavier are left out."], "structure": {"cell": {"a": 7.281}, "sites": [["Y", "8c", 0.25, 0.25, 0.25], ["Ag", "4a", 0, 0, 0], ["Al", "4b", 0.5, 0.5, 0.5]], "relaxed_in": "r²SCAN", "starting_structure": "a calculated one from the Alexandria database"}, "values": {"plasma_frequency_eV": 3.11, "rms_fermi_velocity_1e5_m_per_s": 3.95, "resistivity_times_mean_free_path_1e-16_ohm_m2": 20.7}, "ground_state": {"method": "r²SCAN", "program": "dft", "energy_above_hull_meV_per_atom": 13, "magnetic_order": "none"}, "notes_on_the_results": {"notes": ["On their own k-mesh, these sums have 0.57 states per eV and atom at the Fermi level."]}, "run_times": {"this_property": ["r²SCAN single point with band energies, 7 runs (4 atoms, 8×8×8 k-mesh): from 6 s (bands at 35 k-points) to 18 s (bands at 455 k-points) on 4 vCPUs (Intel Xeon), summing to 90 s.", "BoltzTraP2, band interpolation and Boltzmann transport, 4 runs (4 atoms, 3 bands): from 6 s (195 irreducible k-points) to 8 s (455 irreducible k-points) on 4 vCPUs (AMD EPYC), summing to 28 s.", "Together these used 7.9 vCPU-minutes."]}}